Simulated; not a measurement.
{"material": "VP₄ on c-BN(001)", "family": "contacts to nitride semiconductors", "design": {"semiconductor": "c-BN", "face": "(001)", "contact": "VP4"}, "name": "VP₄ on c-BN(001)", "semiconductor": "c-BN", "semiconductor_face": "(001)", "contact": "VP4", "contact_structure": "relaxed from COD 1536132", "contact_space_group": "C2/c", "spin": "none, so any magnetic order is left out", "terminating_element": null, "segregated_element": null, "method": "Periodic cells of alternating semiconductor and contact, each with two interfaces and its own orientation of the contact, which takes the strain. The learned potential PET-MAD chose each cell's endings and arrangement. Our DFT code then relaxed all but the semiconductor's middle in r²SCAN (PAW, 480 eV). A barrier joins r²SCAN's Fermi level to the bulk's HSE06 band edges through the electrostatic potential in that middle, with spin–orbit coupling in the valence edge. It and the interface energy are means of the cell's two interfaces. The interface energy is against the bulk semiconductor and the strained contact, whose strain energy is the learned potential's, at the chemical potentials given, which are in the middle of any range that is left free, and against the pure element for any added atoms. That with no reservoir has each cell at the potentials that favour it least, of those that the two crystals allow. A relaxation has settled once its forces are under 0.12 eV/Å and the next step promises under 0.03 eV, or once they are under 0.35 eV/Å and two steps have gained under 0.03 eV.", "check_against_measurements": {"summary": "This method failed its comparison with measurements on such contacts. Against published electron barriers of 13 contacts on GaN and AlN, it was 1.16 eV off (root mean square), though studies of n-type and p-type layers differ by more than that among themselves. Within one study, the difference between two contacts was 1.00 eV off, which is worse than the 0.42 eV of predicting none. AlGaN₂, BN, most compounds and interface energies are unchecked. That comparison came before the search was made to favour stoichiometric faces, and a rerun of most of its cases was still worse than predicting none. The calculated gaps of GaN and AlN are 3.15 and 5.61 eV, against a measured 3.43 (Liu et al., MRS Proceedings) and 6.02 (Physical Review B 82, 075208, 2010). So these values are this method's, and aren't known to be a real contact's.", "properties": {}}, "notes": ["every interface is clean and at 0 K; the search lets the outer 3 to 4 Å of each crystal mix, which for a reactive metal can take up most or all of the contact, as that may be only 11 Å thick", "the search is short and can miss the lowest arrangement, and the barriers have no image lowering or band bending", "the k-mesh is shifted to leave out the zone's centre, so states at a band's very edge aren't sampled; a negative barrier means that the Fermi level lies in the band, and its size is rough", "VASP supplied the band edges' small steps from the k-mesh to the true extrema, and the spin–orbit shift", "in choosing the cells, any more or less N than a stoichiometric face has was priced at whichever end of the semiconductor's range of chemical potentials favours it least"], "electron_barrier_eV": 3.25, "hole_barrier_eV": 2.54, "hse06_band_gap_eV": 5.78, "interface_energy_J_per_m2": 4.21, "interface_energy_with_no_reservoir_J_per_m2": 4.39, "values_are": "means over the cells", "cells_without_a_result": 0, "barrier_standard_error_eV": 0.53, "barrier_standard_error_is": "from these cells' scatter", "chemical_potentials_against_the_elements_eV": {"B": -1.32, "N": -1.32, "V": -1.02, "P": -0.25}, "cells": [{"contact_face": "(021)", "contact_strains_percent": [1.9, -5.4], "area_angstrom2": 39.2, "formula": "B57N57P23V6", "electron_barrier_eV": 3.78, "hole_barrier_eV": 2.01, "interface_energy_J_per_m2": 4.35, "rough_electron_barriers_at_the_semiconductors_upper_and_lower_faces_from_the_field_in_its_middle_eV": [3.94, 3.61], "k_mesh": [6, 4, 1], "largest_force_eV_per_angstrom": 0.273, "relaxation_settled": true, "thickest_mixed_layer_angstrom": 0.0, "contact_atoms": 29, "contact_atoms_over_3.6_angstrom_from_the_semiconductors": 15, "structure_from_the_learned_potential": {"lattice_angstrom": [[5.11, 0.0, 0.0], [0.0, 7.665, 0.0], [0.391, -3.211, 29.045]], "species": ["P", "V", "P", "V", "P", "P", "P", "P", "P", "N", "N", "N", "B", "B", "B", "B", "B", "B", "N", "N", "N", "N", "N", "N", "B", "B", "B", "B", "B", "B", "N", "N", "N", "N", "N", "N", "B", "B", "B", "B", "B", "B", "N", "N", "N", "N", "N", "N", "B", "B", "B", "B", "B", "B", "N", "N", "N", "N", "N", "N", "B", "B", "B", "B", "B", "B", "N", "N", "N", "N", "N", "N", "B", "B", "B", "B", "B", "B", "N", "N", "N", "N", "N", "N", "B", "B", "B", "B", "B", "B", "N", "N", "N", "N", "N", "N", "B", "B", "B", "B", "B", "B", "N", "N", "N", "N", "N", "N", "B", "B", "B", "B", "B", "B", "N", "N", "N", "N", "N", "N", "B", "B", "B", "P", "V", "P", "V", "P", "P", "P", "P", "P", "P", "P", "P", "V", "V", "P", "P", "P", "P", "P", "P"], "cartesian_positions_angstrom": [[4.06, 3.507, -13.382], [3.834, 7.389, -12.861], [0.963, 2.967, -12.742], [2.656, 4.509, -11.75], [0.191, 1.147, -11.613], [2.242, 0.472, -11.363], [4.249, 6.164, -10.772], [1.333, 6.196, -10.758], [4.84, 4.038, -10.627], [0.01, 1.306, -9.948], [2.526, 1.212, -9.918], [2.474, 3.878, -9.905], [3.817, 1.272, -9.122], [1.278, 1.281, -9.067], [3.698, 3.834, -8.998], [3.503, 6.386, -8.912], [1.701, 6.372, -8.9], [1.433, 3.85, -8.91], [3.82, 2.55, -8.144], [3.837, 0.019, -8.123], [1.26, 2.562, -8.127], [1.288, 0.004, -8.11], [3.815, 5.089, -8.085], [1.285, 5.101, -8.084], [0.002, 7.652, -7.235], [5.096, 2.556, -7.219], [5.104, 5.112, -7.208], [2.562, 2.544, -7.205], [2.563, 0.036, -7.2], [2.566, 5.09, -7.147], [5.109, 1.278, -6.321], [5.113, 6.385, -6.315], [5.105, 3.827, -6.307], [2.55, 6.396, -6.306], [2.551, 1.289, -6.299], [2.559, 3.812, -6.29], [1.274, 6.388, -5.405], [3.836, 6.389, -5.414], [1.269, 1.279, -5.404], [3.838, 1.279, -5.407], [1.274, 3.829, -5.402], [3.837, 3.825, -5.396], [1.277, 5.108, -4.505], [1.276, 7.663, -4.509], [3.834, -0.003, -4.513], [3.835, 5.11, -4.511], [1.273, 2.556, -4.507], [3.836, 2.552, -4.501], [2.557, 0.002, -3.608], [2.553, 2.554, -3.604], [2.559, 5.11, -3.606], [5.109, 0.001, -3.607], [5.112, 2.554, -3.602], [5.109, 5.111, -3.606], [2.555, 1.278, -2.71], [2.555, 3.832, -2.71], [2.555, 6.387, -2.71], [5.11, 1.278, -2.71], [5.11, 3.832, -2.71], [5.11, 6.387, -2.71], [3.832, 6.387, -1.807], [3.832, 1.278, -1.807], [3.832, 3.832, -1.807], [1.278, 6.387, -1.807], [1.278, 1.278, -1.807], [1.278, 3.832, -1.807], [3.832, 7.665, -0.903], [3.832, 2.555, -0.903], [3.832, 5.11, -0.903], [1.278, 7.665, -0.903], [1.278, 2.555, -0.903], [1.278, 5.11, -0.903], [0.0, 5.11, 0.0], [0.0, 0.0, 0.0], [0.0, 2.555, 0.0], [2.555, 5.11, 0.0], [2.555, 0.0, 0.0], [2.555, 2.555, 0.0], [0.0, 6.387, 0.903], [0.0, 1.278, 0.903], [0.0, 3.832, 0.903], [2.555, 6.387, 0.903], [2.555, 1.278, 0.903], [2.555, 3.832, 0.903], [1.278, 3.832, 1.807], [1.278, 6.387, 1.807], [1.278, 1.278, 1.807], [3.832, 3.832, 1.807], [3.832, 6.387, 1.807], [3.832, 1.278, 1.807], [1.278, 5.11, 2.71], [1.278, 7.665, 2.71], [1.278, 2.555, 2.71], [3.832, 5.11, 2.71], [3.832, 7.665, 2.71], [3.832, 2.555, 2.71], [2.556, 2.566, 3.604], [2.556, 5.103, 3.609], [2.561, -0.004, 3.609], [-0.002, 2.566, 3.602], [-0.002, 5.112, 3.61], [-0.001, -0.008, 3.61], [2.551, 3.832, 4.489], [5.099, 3.841, 4.502], [5.118, 1.276, 4.504], [2.568, 1.271, 4.503], [2.567, 6.389, 4.515], [0.004, 6.386, 4.532], [1.279, 1.329, 5.386], [3.858, 1.328, 5.396], [3.835, 3.823, 5.418], [1.288, 6.343, 5.418], [1.23, 3.839, 5.432], [3.84, 6.345, 5.447], [1.254, 2.56, 6.266], [1.278, 5.113, 6.284], [3.827, 2.56, 6.284], [3.763, 5.082, 6.34], [1.32, 7.663, 6.343], [3.862, 7.663, 6.362], [2.47, 4.958, 6.987], [0.047, 0.106, 7.067], [2.591, 0.237, 7.236], [2.514, 2.494, 7.305], [3.823, 4.21, 8.346], [0.146, 0.432, 8.894], [2.678, 1.195, 9.301], [0.19, 5.859, 9.316], [2.288, 5.244, 9.707], [4.22, 2.778, 10.255], [2.904, 7.063, 10.839], [1.139, 2.201, 10.846], [4.926, 6.524, 11.421], [1.704, 4.181, 11.669], [3.731, 3.681, 12.246], [1.448, 0.315, 12.333], [0.25, 5.099, 13.269], [3.062, 1.798, 13.274], [-0.002, 1.305, 13.813], [1.833, 6.542, 14.247], [0.626, 3.25, 14.734], [3.853, 6.007, 14.751], [2.646, 2.728, 15.283]]}, "structure_relaxed_in_r2scan": {"lattice_angstrom": [[5.11, 0.0, 0.0], [0.0, 7.665, 0.0], [0.271, -3.208, 29.044]], "species": ["P", "V", "P", "V", "P", "P", "P", "P", "P", "N", "N", "N", "B", "B", "B", "B", "B", "B", "N", "N", "N", "N", "N", "N", "B", "B", "B", "B", "B", "B", "N", "N", "N", "N", "N", "N", "B", "B", "B", "B", "B", "B", "N", "N", "N", "N", "N", "N", "B", "B", "B", "B", "B", "B", "N", "N", "N", "N", "N", "N", "B", "B", "B", "B", "B", "B", "N", "N", "N", "N", "N", "N", "B", "B", "B", "B", "B", "B", "N", "N", "N", "N", "N", "N", "B", "B", "B", "B", "B", "B", "N", "N", "N", "N", "N", "N", "B", "B", "B", "B", "B", "B", "N", "N", "N", "N", "N", "N", "B", "B", "B", "B", "B", "B", "N", "N", "N", "N", "N", "N", "B", "B", "B", "P", "V", "P", "V", "P", "P", "P", "P", "P", "P", "P", "P", "V", "V", "P", "P", "P", "P", "P", "P"], "cartesian_positions_angstrom": [[4.171, 3.548, -13.383], [3.92, 7.453, -12.86], [1.04, 3.004, -12.715], [2.802, 4.463, -11.658], [0.254, 1.178, -11.604], [2.292, 0.462, -11.347], [4.267, 6.198, -10.78], [1.376, 6.176, -10.777], [4.943, 4.048, -10.549], [0.02, 1.32, -9.951], [2.545, 1.225, -9.908], [2.463, 3.856, -9.907], [3.828, 1.278, -9.124], [1.285, 1.286, -9.07], [3.675, 3.825, -9.006], [3.51, 6.395, -8.919], [1.67, 6.381, -8.906], [1.353, 3.845, -8.968], [3.812, 2.554, -8.154], [3.836, 0.014, -8.141], [1.258, 2.563, -8.136], [1.292, 0.01, -8.128], [3.816, 5.098, -8.112], [1.28, 5.106, -8.104], [0.002, 7.654, -7.256], [5.089, 2.561, -7.24], [5.102, 5.119, -7.226], [2.552, 2.552, -7.219], [2.559, 0.036, -7.213], [2.554, 5.093, -7.172], [5.103, 1.282, -6.341], [5.105, 6.389, -6.33], [5.102, 3.832, -6.326], [2.551, 6.396, -6.315], [2.556, 1.289, -6.315], [2.557, 3.822, -6.304], [1.27, 6.393, -5.421], [3.829, 6.394, -5.419], [1.268, 1.285, -5.428], [3.837, 1.279, -5.418], [1.271, 3.83, -5.416], [3.835, 3.831, -5.411], [1.273, 5.112, -4.518], [1.272, 7.671, -4.519], [3.836, 0.003, -4.514], [3.833, 5.114, -4.516], [1.275, 2.557, -4.514], [3.835, 2.555, -4.513], [2.554, 0.0, -3.616], [2.554, 2.554, -3.612], [2.553, 5.111, -3.615], [5.109, 0.0, -3.611], [5.111, 2.554, -3.612], [5.107, 5.112, -3.612], [2.555, 1.278, -2.71], [2.555, 3.832, -2.71], [2.555, 6.387, -2.71], [5.11, 1.278, -2.71], [5.11, 3.832, -2.71], [5.11, 6.387, -2.71], [3.832, 6.387, -1.807], [3.832, 1.278, -1.807], [3.832, 3.832, -1.807], [1.278, 6.387, -1.807], [1.278, 1.278, -1.807], [1.278, 3.832, -1.807], [3.832, 7.665, -0.903], [3.832, 2.555, -0.903], [3.832, 5.11, -0.903], [1.278, 7.665, -0.903], [1.278, 2.555, -0.903], [1.278, 5.11, -0.903], [0.0, 5.11, 0.0], [0.0, 0.0, 0.0], [0.0, 2.555, 0.0], [2.555, 5.11, 0.0], [2.555, 0.0, 0.0], [2.555, 2.555, 0.0], [0.0, 6.387, 0.903], [0.0, 1.278, 0.903], [0.0, 3.832, 0.903], [2.555, 6.387, 0.903], [2.555, 1.278, 0.903], [2.555, 3.832, 0.903], [1.278, 3.832, 1.807], [1.278, 6.387, 1.807], [1.278, 1.278, 1.807], [3.832, 3.832, 1.807], [3.832, 6.387, 1.807], [3.832, 1.278, 1.807], [1.278, 5.11, 2.71], [1.278, 7.665, 2.71], [1.278, 2.555, 2.71], [3.832, 5.11, 2.71], [3.832, 7.665, 2.71], [3.832, 2.555, 2.71], [2.554, 2.565, 3.606], [2.555, 5.1, 3.619], [2.562, -0.004, 3.613], [-0.001, 2.561, 3.608], [-0.002, 5.108, 3.623], [-0.002, -0.007, 3.615], [2.546, 3.828, 4.494], [5.095, 3.833, 4.514], [5.121, 1.271, 4.51], [2.566, 1.271, 4.508], [2.567, 6.392, 4.528], [0.004, 6.388, 4.544], [1.281, 1.32, 5.395], [3.863, 1.322, 5.403], [3.828, 3.828, 5.415], [1.291, 6.342, 5.435], [1.226, 3.835, 5.439], [3.84, 6.351, 5.46], [1.248, 2.554, 6.27], [1.279, 5.106, 6.316], [3.827, 2.566, 6.273], [3.76, 5.083, 6.354], [1.328, 7.663, 6.351], [3.859, 7.669, 6.377], [2.485, 4.926, 6.989], [0.054, 0.105, 7.065], [2.594, 0.232, 7.255], [2.516, 2.532, 7.305], [3.848, 4.173, 8.339], [0.182, 0.451, 8.884], [2.679, 1.244, 9.276], [0.207, 5.892, 9.326], [2.306, 5.238, 9.715], [4.228, 2.774, 10.258], [2.919, 7.099, 10.821], [1.151, 2.213, 10.842], [4.92, 6.544, 11.438], [1.692, 4.182, 11.67], [3.726, 3.68, 12.242], [1.439, 0.298, 12.356], [0.24, 5.133, 13.267], [3.046, 1.822, 13.294], [-0.017, 1.349, 13.817], [1.804, 6.56, 14.288], [0.601, 3.288, 14.75], [3.843, 6.067, 14.739], [2.618, 2.723, 15.296]]}}, {"contact_face": "(001)", "contact_strains_percent": [-2.6, -6.8], "area_angstrom2": 26.1, "formula": "B36N36P24V7", "electron_barrier_eV": 2.72, "hole_barrier_eV": 3.07, "interface_energy_J_per_m2": 4.07, "rough_electron_barriers_at_the_semiconductors_upper_and_lower_faces_from_the_field_in_its_middle_eV": [2.86, 2.58], "k_mesh": [6, 6, 1], "largest_force_eV_per_angstrom": 0.297, "relaxation_settled": true, "thickest_mixed_layer_angstrom": 0.0, "contact_atoms": 31, "contact_atoms_over_3.6_angstrom_from_the_semiconductors": 21, "structure_from_the_learned_potential": {"lattice_angstrom": [[-5.11, 0.0, 0.0], [-2.555, -5.11, 0.0], [1.834, -0.398, 34.347]], "species": ["V", "P", "P", "P", "V", "P", "P", "V", "P", "N", "N", "B", "B", "B", "B", "N", "N", "N", "N", "B", "B", "B", "B", "N", "N", "N", "N", "B", "B", "B", "B", "N", "N", "N", "N", "B", "B", "B", "B", "N", "N", "N", "N", "B", "B", "B", "B", "N", "N", "N", "N", "B", "B", "B", "B", "N", "N", "N", "N", "B", "B", "B", "B", "N", "N", "N", "N", "B", "B", "B", "B", "N", "N", "N", "N", "B", "B", "B", "B", "N", "N", "P", "P", "V", "P", "P", "P", "P", "V", "P", "P", "P", "P", "V", "P", "P", "P", "P", "V", "P", "P", "P", "P"], "cartesian_positions_angstrom": [[-3.545, -3.829, -13.36], [-1.967, -2.284, -12.904], [-4.525, -0.299, -12.684], [-4.61, -4.103, -11.294], [-2.179, -3.603, -10.945], [-3.941, -2.228, -9.74], [-1.186, -1.817, -9.631], [-3.885, -4.612, -9.122], [-6.518, -4.521, -8.754], [-3.847, -2.712, -8.085], [-6.382, -2.749, -8.072], [-2.568, -2.578, -7.229], [-5.098, -2.593, -7.208], [-2.778, -5.067, -7.182], [-4.805, -5.079, -7.128], [-5.107, -1.27, -6.359], [-2.538, -1.271, -6.36], [-5.102, -3.839, -6.27], [-2.566, -3.824, -6.272], [-3.822, -1.26, -5.436], [-1.261, -1.292, -5.404], [-6.387, -3.851, -5.392], [-3.825, -3.819, -5.364], [-6.388, -5.119, -4.514], [-1.272, -2.558, -4.515], [-3.827, -2.538, -4.516], [-1.274, -0.007, -4.512], [-2.554, -5.115, -3.599], [-5.106, -5.115, -3.602], [-5.102, -2.549, -3.602], [-2.55, -2.549, -3.602], [-2.555, -3.832, -2.71], [-5.11, -3.832, -2.71], [-5.11, -1.278, -2.71], [-2.555, -1.278, -2.71], [-3.832, -1.278, -1.807], [-1.278, -1.278, -1.807], [-3.832, -3.832, -1.807], [-6.387, -3.832, -1.807], [-3.832, 0.0, -0.903], [-1.278, 0.0, -0.903], [-3.832, -2.555, -0.903], [-6.387, -2.555, -0.903], [-2.555, -2.555, 0.0], [-5.11, -2.555, 0.0], [0.0, 0.0, 0.0], [-2.555, 0.0, 0.0], [-2.555, -1.278, 0.903], [-5.11, -1.278, 0.903], [-2.555, -3.832, 0.903], [-5.11, -3.832, 0.903], [-6.387, -3.832, 1.807], [-3.832, -3.832, 1.807], [-3.832, -1.278, 1.807], [-1.278, -1.278, 1.807], [-6.387, -2.555, 2.71], [-3.832, -2.555, 2.71], [-3.832, 0.0, 2.71], [-1.278, 0.0, 2.71], [-2.554, -0.002, 3.598], [0.001, -0.008, 3.615], [-2.555, -2.554, 3.598], [-5.109, -2.544, 3.603], [-5.109, -3.816, 4.487], [-2.56, -1.288, 4.506], [-2.55, -3.83, 4.512], [-5.11, -1.288, 4.545], [-6.37, -3.811, 5.381], [-3.844, -3.811, 5.377], [-3.806, -1.298, 5.433], [-1.309, -1.304, 5.429], [-6.355, -5.106, 6.281], [-3.865, -5.113, 6.288], [-6.399, -2.576, 6.359], [-3.815, -2.582, 6.356], [-5.114, -4.813, 7.053], [-2.563, -4.95, 7.147], [-2.559, -3.052, 7.22], [-5.098, -2.511, 7.283], [-5.075, -1.136, 8.017], [-5.148, -3.843, 8.113], [-2.27, -2.666, 9.286], [-4.696, -0.759, 9.564], [-5.672, -4.15, 9.935], [-1.645, -0.744, 10.314], [-4.065, -2.63, 10.51], [-6.345, -4.5, 12.26], [-1.2, -1.364, 12.38], [-4.757, -2.967, 12.759], [-3.241, -1.334, 13.1], [-3.181, -4.517, 13.188], [-5.321, -2.662, 15.074], [-2.715, -0.7, 15.15], [-3.741, -4.198, 15.502], [-4.768, -0.704, 15.858], [-2.171, -2.654, 15.967], [-4.296, -4.48, 17.836], [-4.277, -1.337, 17.93], [-2.726, -2.928, 18.307], [-1.205, -1.319, 18.666], [-6.275, -4.493, 18.697], [-3.255, -2.596, 20.629], [-0.729, -0.704, 20.759]]}, "structure_relaxed_in_r2scan": {"lattice_angstrom": [[-5.11, 0.0, 0.0], [-2.555, -5.11, 0.0], [1.935, -0.179, 34.447]], "species": ["V", "P", "P", "P", "V", "P", "P", "V", "P", "N", "N", "B", "B", "B", "B", "N", "N", "N", "N", "B", "B", "B", "B", "N", "N", "N", "N", "B", "B", "B", "B", "N", "N", "N", "N", "B", "B", "B", "B", "N", "N", "N", "N", "B", "B", "B", "B", "N", "N", "N", "N", "B", "B", "B", "B", "N", "N", "N", "N", "B", "B", "B", "B", "N", "N", "N", "N", "B", "B", "B", "B", "N", "N", "N", "N", "B", "B", "B", "B", "N", "N", "P", "P", "V", "P", "P", "P", "P", "V", "P", "P", "P", "P", "V", "P", "P", "P", "P", "V", "P", "P", "P", "P"], "cartesian_positions_angstrom": [[-3.554, -3.827, -13.338], [-1.973, -2.279, -12.848], [-4.545, -0.317, -12.681], [-4.644, -4.138, -11.301], [-2.166, -3.683, -10.913], [-3.895, -2.198, -9.738], [-1.13, -1.837, -9.657], [-3.832, -4.595, -9.13], [-6.468, -4.557, -8.678], [-3.838, -2.715, -8.086], [-6.368, -2.764, -8.085], [-2.56, -2.586, -7.239], [-5.096, -2.602, -7.218], [-2.728, -5.083, -7.195], [-4.92, -5.075, -7.199], [-5.105, -1.278, -6.36], [-2.545, -1.269, -6.371], [-5.104, -3.843, -6.277], [-2.568, -3.833, -6.282], [-3.825, -1.258, -5.448], [-1.27, -1.278, -5.43], [-6.392, -3.84, -5.4], [-3.832, -3.819, -5.382], [-6.392, -5.114, -4.515], [-1.278, -2.544, -4.516], [-3.828, -2.535, -4.516], [-1.286, -0.002, -4.508], [-2.56, -5.116, -3.612], [-5.117, -5.116, -3.609], [-5.107, -2.549, -3.614], [-2.555, -2.549, -3.61], [-2.555, -3.832, -2.71], [-5.11, -3.832, -2.71], [-5.11, -1.278, -2.71], [-2.555, -1.278, -2.71], [-3.832, -1.278, -1.807], [-1.278, -1.278, -1.807], [-3.832, -3.832, -1.807], [-6.387, -3.832, -1.807], [-3.832, 0.0, -0.903], [-1.278, 0.0, -0.903], [-3.832, -2.555, -0.903], [-6.387, -2.555, -0.903], [-2.555, -2.555, 0.0], [-5.11, -2.555, 0.0], [0.0, 0.0, 0.0], [-2.555, 0.0, 0.0], [-2.555, -1.278, 0.903], [-5.11, -1.278, 0.903], [-2.555, -3.832, 0.903], [-5.11, -3.832, 0.903], [-6.387, -3.832, 1.807], [-3.832, -3.832, 1.807], [-3.832, -1.278, 1.807], [-1.278, -1.278, 1.807], [-6.387, -2.555, 2.71], [-3.832, -2.555, 2.71], [-3.832, 0.0, 2.71], [-1.278, 0.0, 2.71], [-2.555, -0.007, 3.611], [0.0, -0.003, 3.624], [-2.555, -2.558, 3.607], [-5.11, -2.555, 3.61], [-5.1, -3.823, 4.495], [-2.553, -1.295, 4.509], [-2.55, -3.828, 4.513], [-5.116, -1.292, 4.527], [-6.367, -3.809, 5.387], [-3.839, -3.806, 5.392], [-3.813, -1.297, 5.429], [-1.303, -1.299, 5.44], [-6.361, -5.109, 6.269], [-3.865, -5.109, 6.282], [-6.383, -2.574, 6.361], [-3.812, -2.567, 6.357], [-5.118, -4.822, 7.036], [-2.562, -4.935, 7.147], [-2.549, -3.013, 7.226], [-5.089, -2.479, 7.293], [-5.09, -1.111, 8.036], [-5.142, -3.84, 8.079], [-2.317, -2.655, 9.347], [-4.757, -0.754, 9.605], [-5.682, -4.155, 9.806], [-1.703, -0.755, 10.353], [-4.138, -2.604, 10.577], [-6.341, -4.438, 12.318], [-1.214, -1.298, 12.446], [-4.765, -2.874, 12.864], [-3.238, -1.234, 13.204], [-3.186, -4.43, 13.221], [-5.304, -2.517, 15.183], [-2.701, -0.58, 15.239], [-3.72, -4.066, 15.526], [-4.744, -0.561, 15.965], [-2.146, -2.516, 16.08], [-4.267, -4.308, 17.91], [-4.238, -1.154, 18.034], [-2.686, -2.745, 18.431], [-1.159, -1.116, 18.779], [-6.218, -4.31, 18.801], [-3.188, -2.389, 20.741], [-0.639, -0.496, 20.869]]}}], "notes_on_the_results": {"notes": ["the search could add or remove atoms at the chemical potentials given, as if from a reservoir, and the interface energy includes what that gained; had the two crystals been their only source, with pure elements left over, the same cells would give 4.39 J/m², or less if those elements reacted in turn"]}, "run_times": ["structure search with the learned potential PET-MAD, 2 runs (103 to 143 atoms): 543 to 1,075 s each on 16 vCPUs (AMD EPYC).", "r²SCAN relaxation in our DFT code, 2 runs (103 to 143 atoms): 262 to 523 s each on 16 vCPUs (Intel Xeon).", "r²SCAN single point in our DFT code (143 atoms): 435 s on 16 vCPUs (Intel Xeon).", "r²SCAN single point in our DFT code (103 atoms): 72 s on 16 vCPUs (Intel Xeon)."]}